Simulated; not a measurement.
{"formula": "BiHP4O12", "space_group": "P-1", "property": "orbital make-up of the electronic states", "method": {"name": "r²SCAN, with Löwdin's projections of the states", "program": "our DFT code", "known_error": "In our tests on 61 crystals, our DFT code and VASP agreed within 0.05 eV on a centre and 1 point on a share nine times in ten, but another choice of orbitals often changes a share by 10 to 60% of itself, and typically moves a centre by 0.1 eV, or by 0.3 for an early metal's d and 0.7 for a metal's p."}, "notes": ["Our DFT code projects the states on free atoms' orbitals, made orthogonal by Löwdin's method, and our own script averages over energy, so counts and shares are approximate.", "A shell's centre is the mean energy of the middle 80% of its filled states, over all its element's atoms, and its marks are the means around their 10% and 90% points. Its count includes its share of the bonds, so a formally empty shell has one too.", "Energies are from the valence-band top, and states are counted down to −12 eV, or −17 for Bi 6s. A shell may have gaps between its marks, so its centre is a mean and needn't be a level. Weight in a distant band can pull a mark far out, and the centre too.", "The shares of the highest filled and the lowest empty state are means over any states that are degenerate with them. Those within 0.3 eV can differ, since a flatter band nearby can outweigh that state.", "The rest of the states lies in shells that aren't named, such as most elements' outer s, or in no orbital, as between the atoms.", "These states are calculated without spin–orbit coupling, which would split Bi 6p.", "The remaining notes are on the crystal's structure and ground state.", "With spin–orbit coupling a gap in r²SCAN is usually too narrow, so it needn't be nearer the real one than the gap without."], "caution": "Some of these results are doubtful; see the notes after them.", "structure": {"cell": {"a": 7.106, "b": 8.645, "c": 8.877, "alpha": 98.75, "beta": 112.02, "gamma": 107.86}, "sites": [["Bi", "2i", 0.0966, 0.2636, 0.261], ["H", "2i", 0.482, 0.8579, 0.7583], ["P", "2i", 0.0795, 0.3855, 0.6599], ["P", "2i", 0.2073, 0.1921, 0.893], ["P", "2i", 0.3884, 0.7104, 0.42], ["P", "2i", 0.4304, 0.8708, 0.1591], ["O", "2i", 0.0416, 0.0305, 0.7563], ["O", "2i", 0.1125, 0.5678, 0.696], ["O", "2i", 0.1734, 0.3156, 0.5547], ["O", "2i", 0.1709, 0.3526, 0.8421], ["O", "2i", 0.1793, 0.7372, 0.4252], ["O", "2i", 0.1927, 0.8009, 0.0421], ["O", "2i", 0.2414, 0.2122, 0.0716], ["O", "2i", 0.3226, 0.5407, 0.3012], ["O", "2i", 0.4331, 0.9385, 0.8092], ["O", "2i", 0.4429, 0.2393, 0.3985], ["O", "2i", 0.4494, 0.2286, 0.9026], ["O", "2i", 0.4783, 0.8585, 0.3452]], "relaxed_in": "r²SCAN", "starting_structure": "a measured one from the Crystallography Open Database"}, "values": {"filled_shells": {"Bi 6s": {"electrons_per_atom": 1.9, "centre_eV": -7.11, "lower_mark_eV": -10.0, "upper_mark_eV": -0.3}, "Bi 6p": {"electrons_per_atom": 1.1, "centre_eV": -4.7, "lower_mark_eV": -6.3, "upper_mark_eV": -1.7}, "H 1s": {"electrons_per_atom": 0.4, "centre_eV": -7.84, "lower_mark_eV": -10.1, "upper_mark_eV": -4.1}, "P 3p": {"electrons_per_atom": 1.1, "centre_eV": -5.92, "lower_mark_eV": -10.1, "upper_mark_eV": -2.0}, "O 2p": {"electrons_per_atom": 5.0, "centre_eV": -3.09, "lower_mark_eV": -7.8, "upper_mark_eV": -0.7}}, "shares_within_0.3_eV_of_the_valence_band_top_percent": {"O 2p": 82, "Bi 6s": 13, "P 3p": 2, "the rest": 4}, "shares_within_0.3_eV_of_the_conduction_band_bottom_percent": {"Bi 6p": 65, "O 2p": 10, "P 3p": 4, "the rest": 21}, "shares_of_the_highest_filled_state_percent": {"O 2p": 83, "Bi 6s": 13, "P 3p": 1, "the rest": 3}, "shares_of_the_lowest_empty_state_percent": {"Bi 6p": 62, "O 2p": 9, "P 3p": 3, "H 1s": 1, "the rest": 24}}, "ground_state": {"method": "r²SCAN", "program": "our DFT code", "energy_above_hull_meV_per_atom": 0, "magnetic_order": "none"}, "notes_on_the_results": {"notes": ["What a shell has below the lowest energy that is counted, as in the 2s bands of N, O and F, is left out, so its count can be short. That limit may run through a band here, so the marks and centres of H 1s and P 3p may depend on it.", "The remaining notes are on the crystal's structure and ground state.", "Without spin–orbit coupling, a wide gap in r²SCAN of an oxide of Bi is typically within about 10% of the measured edge of absorption."]}, "run_times": {"this_property": ["Our DFT code, r²SCAN single point with density of states (36 atoms, 4×4×4 k-mesh, 441-point k-mesh for the density of states): 1.8 min on 16 vCPUs (AMD EPYC)."]}}